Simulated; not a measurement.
{"material": "amorphous SiO₂/largely crystalline HfO₂ with an oxide layer of 50% Ra and 50% Th", "family": "dipole layers between amorphous silica and largely crystalline hafnia", "design": {"dopant": "Ra", "codopant": "Th", "share": 50}, "added_cations_1e14_per_cm2": {"Ra": 3.63, "Th": 3.63}, "method": "Learned potentials made this structure. NEP89 quenched the two films, and PET-MAD relaxed them, and then, with every mass set to 25 u, melted the middle of the stack at 5000 K, held it at 3200 K for 4.5 ps, cooled it to 1400 K in 9 ps and then to 100 K, and relaxed it. r²SCAN at 500 eV (PAW, Γ point, dipole correction) then relaxed it for up to 12 steps, towards 0.12 eV/Å. Atoms tagged 0 stayed where the potentials put them, and those tagged 2 moved as one body. The undoped stacks' and crystalline oxides' values were calculated beforehand in the DFT code, with the same PAW files. A threshold shift is the vacuum step of a blank, which is the same stack with a layer of HfO₂, less this stack's.", "check_against_measurements": "This method missed its check: for six elements, differences between mean shifts were 0.32 V off, where 0.25 was allowed and predicting no change gives 0.44. That supports a large change's direction, and not its size. The other quantities are unchecked. No measured shift was compared for Ra. No measured shift was compared for Th.", "limits": "There is no silicon channel, gate metal or fixed charge, and the layer was put at the interface by hand. The potentials have no explicit long-range electrostatics. PET-MAD's energies favour large dipoles more than r²SCAN's do, so it probably exaggerates differences between layers. The slab's free faces can set its gap. The melt's height is fixed by an assumed volume for each oxide, which the added thickness mostly repeats.", "note": "This is one small glass. Its step scatters from glass to glass by 0.6 to 1.2 V, depending on the layer, so only the mean of many is a prediction. A state's shares are as the DFT code divides it among the atoms, and another division would give other shares.", "zero_of_the_shifts": "The blank only adds HfO₂ to HfO₂, which should shift nothing, yet its vacuum step lies 0.26 ± 0.05 V from that of the stack with no layer, for an unknown cause. So the zero of these shifts is unsure by about that much, and those from the blank were mostly more negative than the measured ones.", "threshold_shift_of_all_cells_V": {"mean": -0.759, "standard_error": 0.076, "cells": 128, "mean_from_the_stack_with_no_layer": -0.494}, "r2SCAN": {"vacuum_step_hafnia_less_silica_eV": -1.921, "slab_gap_eV": 2.934, "highest_filled_state_shares": {"Si": 0.04, "O": 0.94, "Hf": 0.0, "Ra": 0.01, "Th": 0.0}, "lowest_empty_state_shares": {"Si": 0.0, "O": 0.4, "Hf": 0.6, "Ra": 0.0, "Th": 0.0}, "threshold_shift_V": 0.088, "largest_force_left_eV_per_angstrom": 0.118, "dopants": {"Ra": {"effective_coordination_number": 5.56, "oxygen_bond_angstrom": 2.793, "share_of_its_oxygens_on_Si": 0.57, "share_of_its_oxygens_on_Hf": 0.48}, "Th": {"effective_coordination_number": 6.22, "oxygen_bond_angstrom": 2.343, "share_of_its_oxygens_on_Si": 0.3, "share_of_its_oxygens_on_Hf": 0.7}}, "Si_O_Si_bridges": 42, "oxygens_on_one_Si": 12, "O_O_bonds": 0}, "structure_from_the_learned_potentials": {"cell_angstrom": [10.5, 10.5, 30.0], "elements": "Si O O O O Si O Si O O O O O O O O Si O O O O Si Si O Si Si Si Si O O O O O O O O O Si O O O Si Si O O O Si O Si Si Si Si O O Si O O O O O O O Si Si O O Si Si O Si O O Hf O O O Hf O O Hf O Hf Hf Hf O O O Hf Hf Hf O O O O O O O O O O O Hf O Hf Hf O O O Hf Hf O Hf O Hf O O O O O Hf Hf O O O O O Hf O O O O Hf Hf O Hf O O O O O O O Hf Hf O O O O Ra Th O Ra Th O Th O O Ra O Th Ra O O O", "tags": "11111001100110100000000001110111011111111100100110011011011010110000000121211111112121121212121212212222112111111121222221222111221221112222122211111111111111111111", "positions_angstrom": [[10.099, 8.302, 13.173], [5.435, 5.485, 15.711], [10.101, 5.378, 11.99], [3.152, 6.863, 16.993], [4.749, 0.645, 10.344], [8.188, 0.898, 6.801], [1.486, 5.811, 5.152], [1.542, 10.136, 11.512], [0.715, 7.3, 13.759], [5.612, 6.841, 7.148], [10.018, 4.666, 8.411], [7.516, 5.105, 11.684], [2.025, 4.281, 12.127], [2.063, 1.444, 7.772], [8.699, 9.549, 10.292], [3.98, 1.221, 5.823], [5.26, 0.381, 6.394], [0.76, 6.857, 7.467], [5.217, 0.581, 7.994], [10.128, 4.132, 5.905], [8.543, 2.496, 7.127], [6.962, 6.324, 7.947], [1.515, 7.2, 6.061], [6.756, 0.891, 5.989], [4.861, 9.972, 9.103], [0.761, 4.623, 11.177], [8.834, 0.685, 10.293], [5.967, 1.714, 10.792], [9.312, 0.175, 5.826], [1.385, 1.151, 12.163], [8.781, 7.406, 12.674], [8.337, 5.225, 14.181], [3.102, 7.544, 6.275], [0.968, 8.067, 19.064], [2.915, 9.516, 12.126], [0.336, 9.161, 11.931], [6.188, 9.22, 9.66], [0.006, 2.101, 12.084], [1.737, 10.391, 9.92], [10.081, 1.227, 9.352], [6.572, 5.473, 9.252], [3.526, 9.781, 13.632], [1.259, 4.335, 5.865], [4.125, 8.691, 8.41], [1.332, 5.503, 9.885], [7.865, 5.227, 7.081], [2.407, 1.551, 6.142], [4.965, 5.745, 11.331], [8.651, 5.773, 12.623], [0.943, 5.465, 8.288], [9.067, 4.085, 7.16], [7.679, 9.139, 9.09], [5.753, 3.305, 10.58], [0.387, 9.993, 7.691], [2.28, 0.066, 16.053], [0.004, 2.711, 13.567], [1.448, 0.438, 5.446], [7.403, 1.405, 10.088], [4.658, 3.227, 13.748], [7.754, 7.709, 8.38], [9.267, 1.108, 11.822], [8.077, 10.421, 8.146], [6.154, 4.926, 10.742], [5.368, 1.789, 13.722], [0.643, 8.482, 5.508], [5.111, 9.277, 6.069], [0.287, 9.986, 6.068], [4.492, 8.036, 6.953], [2.027, 2.975, 5.408], [0.948, 0.635, 8.692], [1.867, 4.512, 7.368], [0.14, 3.153, 10.864], [8.53, 9.783, 23.31], [0.772, 9.708, 20.97], [4.649, 9.776, 24.796], [3.872, 0.123, 16.357], [9.962, 0.843, 20.745], [3.47, 9.843, 21.185], [9.105, 2.811, 20.987], [7.266, 4.923, 15.854], [0.847, 6.359, 20.983], [4.789, 8.22, 20.727], [0.695, 1.022, 24.407], [3.577, 5.003, 16.408], [7.415, 1.034, 23.026], [8.754, 6.357, 21.106], [6.307, 7.666, 19.498], [5.947, 1.029, 24.42], [10.236, 4.671, 20.792], [3.287, 6.267, 23.316], [4.012, 6.23, 21.003], [1.84, 9.769, 24.834], [2.57, 4.934, 14.756], [4.649, 6.271, 24.797], [6.755, 4.685, 19.87], [1.842, 6.267, 24.834], [6.011, 2.206, 19.582], [7.095, 6.283, 24.848], [1.844, 2.768, 24.833], [1.327, 3.988, 19.908], [4.699, 4.527, 22.832], [0.698, 8.02, 24.411], [4.696, 1.024, 22.835], [0.696, 4.52, 24.41], [2.1, 9.822, 19.362], [1.506, 1.479, 15.752], [4.652, 2.779, 24.789], [1.582, 4.877, 17.367], [7.47, 9.636, 19.383], [10.184, 8.021, 20.692], [7.113, 3.331, 17.131], [4.679, 1.064, 20.664], [8.844, 8.123, 19.062], [4.892, 4.381, 20.504], [9.942, 1.034, 22.823], [8.736, 9.687, 21.175], [9.947, 8.028, 22.827], [4.7, 8.019, 22.838], [9.9, 9.783, 24.781], [5.946, 4.529, 24.422], [8.533, 6.283, 23.316], [7.797, 6.281, 17.134], [7.418, 8.031, 23.03], [7.095, 2.78, 24.842], [7.092, 9.78, 24.839], [3.622, 0.851, 18.976], [8.104, 2.946, 18.93], [2.226, 9.692, 14.663], [2.169, 1.019, 23.019], [9.901, 6.277, 24.789], [6.555, 10.264, 17.739], [8.531, 2.784, 23.311], [3.285, 9.77, 23.317], [0.969, 1.146, 19.504], [7.803, 6.292, 19.194], [3.528, 2.967, 16.577], [9.944, 4.531, 22.826], [2.173, 8.018, 23.026], [7.417, 4.536, 23.031], [2.169, 4.519, 23.02], [3.785, 2.812, 21.181], [9.903, 2.779, 24.783], [5.948, 8.027, 24.424], [3.285, 2.771, 23.312], [5.994, 9.943, 20.702], [6.21, 1.475, 15.067], [4.605, 8.691, 13.978], [9.208, 4.757, 19.046], [9.016, 1.082, 15.167], [5.24, 1.649, 17.26], [8.512, 0.904, 19.298], [5.265, 8.256, 16.423], [2.339, 6.22, 19.137], [9.658, 2.574, 17.67], [1.351, 2.754, 17.937], [4.071, 4.631, 18.734], [6.219, 1.443, 12.398], [0.313, 7.39, 16.199], [1.559, 9.893, 17.326], [2.412, 2.92, 13.909], [3.215, 6.628, 12.668], [9.602, 9.266, 14.383], [3.58, 8.328, 19.185], [3.969, 0.861, 13.656]]}, "structure_after_r2SCAN": {"cell_angstrom": [10.5, 10.5, 30.0], "elements": "Si O O O O Si O Si O O O O O O O O Si O O O O Si Si O Si Si Si Si O O O O O O O O O Si O O O Si Si O O O Si O Si Si Si Si O O Si O O O O O O O Si Si O O Si Si O Si O O Hf O O O Hf O O Hf O Hf Hf Hf O O O Hf Hf Hf O O O O O O O O O O O Hf O Hf Hf O O O Hf Hf O Hf O Hf O O O O O Hf Hf O O O O O Hf O O O O Hf Hf O Hf O O O O O O O Hf Hf O O O O Ra Th O Ra Th O Th O O Ra O Th Ra O O O", "tags": "11111001100110100000000001110111011111111100100110011011011010110000000121211111112121121212121212212222112111111121222221222111221221112222122211111111111111111111", "positions_angstrom": [[10.12, 8.481, 13.226], [5.886, 5.85, 15.7], [10.189, 5.614, 11.904], [3.725, 7.313, 16.941], [4.783, 0.667, 10.334], [8.188, 0.898, 6.801], [1.486, 5.811, 5.152], [1.551, 10.294, 11.528], [0.786, 7.511, 13.745], [5.612, 6.841, 7.148], [10.018, 4.666, 8.411], [7.616, 5.224, 11.667], [2.098, 4.461, 12.016], [2.063, 1.444, 7.772], [8.702, 9.594, 10.312], [3.98, 1.221, 5.823], [5.26, 0.381, 6.394], [0.76, 6.857, 7.467], [5.217, 0.581, 7.994], [10.128, 4.132, 5.905], [8.543, 2.496, 7.127], [6.962, 6.324, 7.947], [1.515, 7.2, 6.061], [6.756, 0.891, 5.989], [4.861, 9.972, 9.103], [0.79, 4.76, 11.13], [8.869, 0.73, 10.343], [6.016, 1.736, 10.775], [9.312, 0.175, 5.826], [1.445, 1.343, 12.055], [8.817, 7.59, 12.667], [8.573, 5.394, 14.133], [3.102, 7.544, 6.275], [1.59, 8.603, 19.059], [2.905, 9.725, 12.21], [0.318, 9.376, 11.974], [6.191, 9.216, 9.652], [0.056, 2.261, 12.078], [1.76, 10.391, 9.912], [10.108, 1.252, 9.368], [6.588, 5.481, 9.254], [3.592, 9.971, 13.681], [1.259, 4.335, 5.865], [4.125, 8.691, 8.41], [1.373, 5.604, 9.837], [7.865, 5.227, 7.081], [2.407, 1.551, 6.142], [5.034, 5.742, 11.374], [8.746, 5.954, 12.576], [0.943, 5.465, 8.288], [9.067, 4.085, 7.16], [7.697, 9.149, 9.102], [5.829, 3.334, 10.592], [0.387, 9.993, 7.691], [2.674, 0.553, 16.097], [0.159, 2.897, 13.539], [1.448, 0.438, 5.446], [7.442, 1.426, 10.058], [4.917, 3.356, 13.754], [7.754, 7.709, 8.38], [9.314, 1.251, 11.839], [8.077, 10.421, 8.146], [6.23, 4.955, 10.77], [5.568, 1.893, 13.718], [0.643, 8.482, 5.508], [5.111, 9.277, 6.069], [0.287, 9.986, 6.068], [4.492, 8.036, 6.953], [2.027, 2.975, 5.408], [0.948, 0.635, 8.692], [1.867, 4.512, 7.368], [0.126, 3.31, 10.846], [9.243, 10.35, 23.319], [1.383, 10.254, 20.967], [5.363, 10.343, 24.805], [4.264, 0.521, 16.365], [10.56, 1.407, 20.752], [4.102, 10.398, 21.218], [9.719, 3.367, 21.042], [7.692, 5.303, 15.891], [1.467, 6.9, 20.96], [5.403, 8.77, 20.706], [1.409, 1.588, 24.416], [3.96, 5.452, 16.248], [8.128, 1.601, 23.036], [9.383, 6.909, 21.116], [6.936, 8.202, 19.533], [6.66, 1.596, 24.43], [10.842, 5.217, 20.767], [4.0, 6.834, 23.325], [4.617, 6.8, 21.043], [2.554, 10.336, 24.844], [2.935, 5.236, 14.624], [5.363, 6.837, 24.807], [7.367, 5.214, 19.851], [2.555, 6.833, 24.844], [6.589, 2.742, 19.572], [7.808, 6.849, 24.858], [2.558, 3.334, 24.843], [1.913, 4.549, 19.863], [5.413, 5.093, 22.842], [1.411, 8.586, 24.421], [5.409, 1.591, 22.844], [1.41, 5.086, 24.42], [2.685, 10.371, 19.38], [1.987, 1.99, 15.705], [5.366, 3.345, 24.799], [2.099, 5.388, 17.34], [8.076, 10.159, 19.359], [10.81, 8.557, 20.67], [7.594, 3.682, 17.1], [5.299, 1.617, 20.662], [9.461, 8.647, 19.026], [5.509, 4.937, 20.503], [10.656, 1.6, 22.832], [9.37, 10.216, 21.187], [10.66, 8.595, 22.837], [5.413, 8.586, 22.847], [10.613, 10.35, 24.79], [6.66, 5.096, 24.432], [9.246, 6.849, 23.325], [8.28, 6.71, 17.122], [8.131, 8.598, 23.039], [7.809, 3.347, 24.852], [7.806, 10.347, 24.849], [4.234, 1.348, 18.996], [8.641, 3.473, 18.912], [2.38, 10.033, 14.832], [2.882, 1.586, 23.028], [10.614, 6.844, 24.798], [7.194, 10.746, 17.69], [9.244, 3.35, 23.321], [3.999, 10.337, 23.326], [1.606, 1.759, 19.608], [8.41, 6.831, 19.16], [4.037, 3.467, 16.768], [10.658, 5.098, 22.836], [2.886, 8.584, 23.035], [8.13, 5.103, 23.041], [2.882, 5.085, 23.03], [4.422, 3.365, 21.218], [10.616, 3.346, 24.792], [6.662, 8.593, 24.434], [3.998, 3.338, 23.322], [6.607, 10.499, 20.673], [6.502, 1.613, 15.009], [4.622, 8.83, 13.967], [9.791, 5.284, 19.043], [9.312, 1.354, 15.286], [5.721, 2.037, 17.218], [9.079, 1.451, 19.348], [5.903, 8.675, 16.222], [2.977, 6.761, 19.088], [10.168, 3.088, 17.656], [1.865, 3.257, 17.91], [4.664, 5.221, 18.802], [6.31, 1.46, 12.361], [0.796, 7.904, 16.215], [1.924, 10.6, 17.449], [2.661, 3.226, 13.751], [3.197, 6.927, 12.384], [9.635, 9.433, 14.448], [4.182, 8.885, 19.185], [4.122, 1.027, 13.67]]}, "run_times": ["melt and quench of 2 cells with the learned potential PET-MAD, 64 runs (164 atoms): 2,146 to 8,077 s each on 4 vCPUs (AMD EPYC, Intel Xeon).", "r²SCAN relaxation, 128 runs (164 atoms): 296 to 2,464 s each on 16 vCPUs (AMD EPYC, Intel Xeon).", "HSE06 single point, 4 runs (164 atoms): 992 to 1,272 s each on 16 vCPUs (Intel Xeon)."]}